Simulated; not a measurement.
{"formula": "Na2PbI4", "space_group": "Cmmm", "property": "point defect", "of": {"defect": "interstitial H"}, "method": {"name": "DD-RSH-CAM supercell at one k-point, with the atoms held where r²SCAN+rVV10 left them after a search in PBEsol, and corrected for its size", "program": "VASP 6.6.1, with our DFT code for the band gap and the permittivities, and pydefect 0.10.1 for the correction", "known_error": "Hydrogen's levels were 0.13 eV from measured ones on average in eight semiconductors, though in wide gaps it came out deep where a shallow state is also seen."}, "notes": ["Charges from +1 to −3 were calculated, in a supercell of 56 atoms whose images lie 12.8 Å apart. There, at one mean-value k-point, away from Γ, VASP relaxed 17 defect structures with PBEsol, and then, with r²SCAN+rVV10, the best at each charge that the defect held. A relaxation stops, often at its first step in the second functional, once it is predicted to gain under 4 meV more in the first or 8 meV in the second, and that gain is counted. One that runs out of steps may have up to 50 meV left. The size correction (after Kumagai and Oba) uses a static permittivity of 6.7 to 13.7 by axis.", "VASP then ran DD-RSH-CAM on six of the defect's structures and on the perfect cell, with the atoms held. Those are the states that were stable in r²SCAN or might become so, and the hybrid hasn't tested any other charge. The valence-band top is the perfect cell's highest level, moved by r²SCAN's step from its k-point to the true top, and the gap of 4.4 eV is DD-RSH-CAM's by our DFT code. These values leave out spin–orbit coupling, which narrows the ground state's gap by 0.64 eV. DD-RSH-CAM's share of exact exchange falls from 100% at short range to 24% at long range, which is the inverse of the crystal's electronic permittivity, and is half way between at 0.4 Å.", "The study in r²SCAN has these doubts. A charge more negative than −1 would be unusual for this defect, and isn't counted. Its last electrons may be trapped on the host's atoms beside it. Whether a charge more negative than −1 is stable isn't known, since that turns on an energy that this method can't give. The hybrid ran only on its structures, so a level beside a charge of −2 isn't settled here either.", "Only its likeliest places were calculated, so a lower one may have been missed. Only the nearest neighbours are listed, so longer bonds may be left out.", "The remaining notes are on the crystal's structure and ground state.", "Without spin–orbit coupling, the gap in r²SCAN+rVV10 of a halide of Tl or Pb is typically about 10% too narrow.", "With spin–orbit coupling a gap in r²SCAN+rVV10 is usually too narrow, so it needn't be nearer the real one than the gap without."], "caution": "Some of these results are doubtful; see the notes after them.", "values": {"host_band_gap_eV": 4.4, "stable_charges": [1, -1], "further_charges_may_be_stable": true, "transition_levels": [{"charges": "+1/-1", "above_valence_band_eV": 2.24, "below_conduction_band_eV": 2.15}]}, "structure": {"cell": {"a": 8.981, "b": 12.824, "c": 4.543}, "sites": [["Na", "4e", 0.25, 0.25, 0], ["Pb", "2c", 0.5, 0, 0.5], ["I", "4g", 0.2434, 0, 0], ["I", "4j", 0, 0.2481, 0.5]], "relaxed_in": "r²SCAN+rVV10", "starting_structure": "a calculated one from the Alexandria database"}, "ground_state": {"method": "r²SCAN+rVV10", "program": "our DFT code", "energy_above_hull_meV_per_atom": 2, "magnetic_order": "none"}, "notes_on_the_results": {"notes": ["As the Fermi level rises through the gap, the defect's charge seems to go from +1 to −1, then −2, then −3. (+1/−1) lies 2.24 eV above the valence-band top and 2.15 eV below the conduction-band bottom. It takes more than one electron at once (negative U), and there the charge 0 lies 0.46 eV higher. (−1/−2) isn't settled, and came out 4.16 eV above the valence-band top and 0.23 eV below the conduction-band bottom. (−2/−3) isn't settled, and came out 4.34 eV above the valence-band top and 0.06 eV below the conduction-band bottom.", "Counting from the valence-band top, the study from r²SCAN+rVV10's energies, in HSE06's gap of 3.6 eV, has (+1/−1) at 1.64 eV; (−1/−2) at 3.50 eV. That puts (+1/−1) 1.93 eV and (−1/−2) 0.06 eV below HSE06's conduction-band bottom. Not all of that study's levels are settled.", "At a charge of +1, it has 2 I at 1.83 to 2.09 Å. At a charge of −1, it has 2 Pb at 2.14 Å and 2 Na at 2.71 Å. At a charge of −2, with one unpaired electron and 67% of the atoms' spin on two Pb, it has 2 Pb at 2.11 Å and 2 Na at 2.59 Å. At a charge of −3, it has 2 Pb at 2.13 to 2.16 Å and 2 Na at 2.46 to 2.53 Å, and 2 Pb atoms have moved 0.8 Å towards it.", "At a charge of −3 at least one starting structure didn't settle, or rearranged the whole cell, and is left out. That near the conduction-band bottom, and at so high a charge, (−1/−2) and (−2/−3) may not lie in the gap at all, given the error of the correction for the cell's size."]}, "run_times": {"this_property": ["Our DFT code, r²SCAN DFPT permittivity and Born charges with their ground state (7 atoms, 32 k-points, 150-point k-mesh for the density and further k-points of its own for the field's response): 72 s on 4 vCPUs (Intel Xeon).", "Our DFT code, RPA@r²SCAN dielectric matrix at one q-point with its ground state (7 atoms, 2 k-points, 1,091 empty bands, 150 eV screening cutoff): 26 s on 16 vCPUs (Intel Xeon).", "Our DFT code, DD-RSH-CAM single point (7 atoms, 36 k-points): 35 s on 16 vCPUs (Intel Xeon).", "Our DFT code, DD-RSH-CAM's screened stand-in single point with band energies (7 atoms, 36 k-points, bands at 5 k-points): 79 s on 16 vCPUs (Intel Xeon).", "Our DFT code, r²SCAN single point, 2 runs (7 atoms): 7 s (32 k-points) and 9 s (144 k-points) on 4 vCPUs (Intel Xeon).", "Our DFT code, r²SCAN single point with band energies, 3 runs (7 atoms): from 6 s (105 k-points, bands at 4 k-points) to 9 s (32 k-points, bands at 64 k-points) on 4 vCPUs, summing to 22 s.", "Our DFT code, HSE06 single point with band energies (7 atoms, 36 k-points, bands at 5 k-points): 66 s on 16 vCPUs (Intel Xeon).", "Our DFT code, r²SCAN DFPT Γ-point phonons, permittivity and Born charges with their ground state (7 atoms, 32 k-points, 150-point k-mesh for the density and further k-points of its own for the field's response): 26 s on 16 vCPUs (Intel Xeon).", "pydefect, finite-size charge corrections, 28 runs: 2 to 4 s each on 4 vCPUs, summing to 69 s.", "Its runs, timed or not, include those on the perfect crystal, and the semilocal search for the defect's structures."]}}